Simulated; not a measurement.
{"material": "amorphous SiO₂/largely crystalline HfO₂ with an oxide layer of 50% Al and 50% Ho, at 10.9×10¹⁴ cations/cm²", "family": "thinner and thicker dipole layers between amorphous silica and largely crystalline hafnia", "design": {"dopant": "Al", "codopant": "Ho", "share": 50, "cations": 12}, "added_cations_1e14_per_cm2": {"Al": 5.44, "Ho": 5.44}, "method": "Learned potentials made this structure. NEP89 quenched the two films, and PET-MAD relaxed them, and then, with every mass set to 25 u, melted the middle of the stack at 5000 K, held it at 3200 K for 4.5 ps, cooled it to 1400 K in 9 ps and then to 100 K, and relaxed it. r²SCAN in our DFT code at 500 eV (PAW, Γ point, dipole correction) then relaxed it for up to 12 steps, towards 0.12 eV/Å. Atoms tagged 0 stayed where the potentials put them, and those tagged 2 moved as one body. The undoped stacks' and crystalline oxides' values were calculated beforehand in our DFT code, with the same PAW files. A threshold shift is the vacuum step of a blank, which is the same stack with a layer of HfO₂, less this stack's. The learned potential is poor for open 4f shells, so it melted Y in place of Ho, and only the DFT relaxation tells the two apart. There Ho is trivalent, with its 4f electrons held in the core, so their levels are left out of the gap. The blank's layer has as many cations as this one. What HSE06 adds to the blank is taken from a blank with eight. No cell was tested for whether bonds still join the silica to the hafnia.", "check_against_measurements": "At this dose the method failed its check. With La, Al and Y, mean shifts from the blank were 0.37 V off, where predicting no shift gives 0.29, though the three came out in the measured order. From the stack with no layer, which wasn't the check's zero, they were 0.20 V off. The measured values were interpolated or scaled from other doses, and the other elements and quantities are unchecked at this one. Measured with Al alone, in other stacks: +40 mV for each 10¹⁴/cm² (Suarez-Segovia et al., IEEE Electron Device Letters), and +0.12 V for 0.56 nm of its oxide (Zheng et al., IEEE Transactions on Electron Devices, 2022). No measured shift was compared for Ho.", "limits": "There is no silicon channel, gate metal or fixed charge, and the layer was put at the interface by hand. The potentials have no explicit long-range electrostatics. PET-MAD's energies favour large dipoles more than r²SCAN's do, so it probably exaggerates differences between layers. The slab's free faces can set its gap. The melt's height is fixed by an assumed volume for each oxide, which the added thickness mostly repeats.", "note": "This is one small glass. Its step scatters from glass to glass by 0.6 to 1.2 V, depending on the layer, so only the mean of many is a prediction. A state's shares are as our DFT code divides it among the atoms, and another division would give other shares.", "caution": "Some of these results are doubtful; see the notes after them.", "zero_of_the_shifts": "The blank only adds HfO₂ to HfO₂, which should shift nothing, yet its vacuum step lies 0.41 ± 0.05 V from that of the stack with no layer, for an unknown cause. So the zero of these shifts is unsure by about that much, and those from the blank were mostly more negative than the measured ones. This layer's mean shift is negative from the blank and positive from the stack with no layer, so the calculation doesn't show which way it moves a threshold.", "threshold_shift_of_all_cells_V": {"mean": -0.282, "standard_error": 0.087, "cells": 128, "mean_from_the_stack_with_no_layer": 0.128}, "r2SCAN": {"vacuum_step_hafnia_less_silica_eV": -2.08, "slab_gap_eV": 3.579, "highest_filled_state_shares": {"Si": 0.04, "O": 0.95, "Hf": 0.0, "Ho": 0.01, "Al": 0.0}, "lowest_empty_state_shares": {"Si": 0.0, "O": 0.4, "Hf": 0.6, "Ho": 0.0, "Al": 0.0}, "threshold_shift_V": 0.627, "largest_force_left_eV_per_angstrom": 0.074, "dopants": {"Al": {"effective_coordination_number": 4.03, "oxygen_bond_angstrom": 1.778, "share_of_its_oxygens_on_Si": 0.32, "share_of_its_oxygens_on_Hf": 0.5}, "Ho": {"effective_coordination_number": 5.56, "oxygen_bond_angstrom": 2.265, "share_of_its_oxygens_on_Si": 0.38, "share_of_its_oxygens_on_Hf": 0.59}}, "Si_O_Si_bridges": 39, "oxygens_on_one_Si": 18, "O_O_bonds": 0}, "structure_from_the_learned_potentials": {"cell_angstrom": [10.5, 10.5, 30.0], "elements": "Si O Si O O O O O O Si O O Si O O O Si O O O Si O O O Si O O O O O Si O Si Si Si Si Si Si O O O O O Si Si O O O Si O O Si O Si Si O O Si O Si O O O O Si O O O O O Si O O O O Hf O O O O Hf O O Hf O Hf Hf O O O O O Hf O Hf O Hf O Hf Hf Hf O Hf O Hf O Hf O Hf O O Hf O O Hf O Hf O O O O O O Hf Hf Hf Hf O O O O Hf O O O O O O O O O Hf O O Ho O O Ho O Ho O Ho O O Al Al O O O Al O O O Al O Al Ho Ho O O Al O O O", "tags": "110101100111101110000000111110101111000111001001001010011001101110010001122221121222121211112112111212122211222112112211121112211222222211112212111111111111111111111111111111", "positions_angstrom": [[10.26, 2.381, 13.891], [7.397, 10.489, 12.647], [9.562, 9.841, 6.599], [0.842, 7.886, 12.624], [8.583, 8.67, 5.991], [10.424, 2.404, 12.259], [2.807, 2.187, 12.077], [3.155, 3.699, 8.155], [9.185, 4.072, 5.895], [4.473, 6.979, 10.683], [2.93, 0.333, 10.095], [1.564, 10.326, 12.286], [7.286, 7.695, 9.809], [2.905, 9.26, 7.887], [3.91, 8.365, 10.036], [6.354, 3.029, 10.477], [2.744, 9.325, 9.502], [1.441, 1.63, 7.59], [7.373, 2.01, 6.074], [2.531, 6.176, 7.604], [7.741, 3.559, 6.526], [5.068, 5.57, 7.884], [2.299, 7.861, 5.664], [6.284, 1.317, 8.346], [2.913, 0.628, 11.722], [1.222, 3.025, 9.908], [9.656, 9.728, 11.361], [1.38, 4.491, 12.294], [2.808, 7.831, 15.954], [8.574, 0.166, 7.616], [4.407, 8.038, 15.996], [7.752, 3.458, 8.181], [4.987, 3.37, 14.378], [7.197, 2.277, 9.329], [6.609, 3.589, 11.997], [8.144, 10.369, 11.239], [7.122, 0.737, 7.089], [2.515, 6.272, 5.987], [0.587, 4.054, 7.61], [4.212, 0.001, 12.375], [7.543, 2.745, 12.983], [3.61, 5.722, 10.01], [2.121, 0.061, 5.686], [1.067, 1.28, 6.021], [8.72, 5.613, 11.395], [4.037, 5.784, 5.51], [10.129, 0.573, 5.687], [1.313, 8.794, 10.116], [3.575, 5.255, 8.439], [0.416, 9.106, 7.111], [7.195, 9.12, 10.611], [7.108, 8.424, 6.69], [8.553, 6.822, 10.315], [5.492, 5.781, 6.324], [1.964, 9.177, 6.561], [5.976, 6.841, 10.097], [4.885, 6.508, 16.078], [1.657, 3.068, 8.326], [7.347, 8.009, 8.25], [0.425, 3.556, 11.21], [9.478, 6.081, 12.711], [6.373, 9.893, 6.531], [5.173, 3.676, 12.783], [4.6, 7.232, 12.252], [0.666, 9.159, 11.572], [0.985, 2.749, 5.312], [1.237, 5.369, 5.439], [8.132, 1.197, 10.215], [6.233, 7.219, 6.058], [6.572, 4.59, 5.998], [0.334, 4.105, 6.009], [9.689, 4.463, 10.71], [0.524, 1.812, 20.976], [2.375, 8.327, 22.867], [0.612, 3.394, 24.683], [4.124, 7.214, 23.154], [5.87, 5.807, 22.668], [4.1, 6.985, 21.022], [7.724, 9.81, 20.812], [7.628, 0.587, 24.619], [9.402, 0.378, 20.499], [4.12, 3.398, 24.681], [0.618, 0.585, 24.625], [4.118, 1.963, 23.156], [4.183, 1.445, 20.97], [0.624, 7.211, 23.161], [5.144, 0.317, 16.468], [7.616, 3.396, 24.678], [7.476, 1.821, 20.914], [8.524, 5.548, 16.514], [4.085, 4.383, 20.415], [9.321, 1.245, 14.53], [9.366, 4.546, 24.256], [7.734, 4.433, 21.009], [5.972, 5.376, 20.606], [2.362, 0.55, 22.671], [9.465, 5.575, 20.554], [5.681, 9.123, 19.82], [0.404, 3.057, 18.784], [2.366, 4.546, 24.256], [7.573, 8.266, 19.401], [5.868, 3.078, 22.861], [2.419, 5.656, 20.589], [4.116, 5.837, 24.622], [0.614, 1.96, 23.154], [4.13, 8.646, 24.682], [4.157, 8.003, 19.182], [0.848, 4.486, 20.276], [5.869, 4.547, 24.25], [7.624, 8.646, 24.68], [5.874, 8.33, 22.859], [5.966, 0.467, 20.518], [2.378, 2.224, 19.195], [9.367, 5.806, 22.675], [4.287, 2.914, 18.923], [0.618, 1.753, 17.27], [9.377, 9.799, 24.252], [9.377, 8.328, 22.867], [5.4, 1.153, 18.529], [3.443, 3.895, 14.594], [2.533, 6.692, 18.809], [0.629, 8.643, 24.688], [5.325, 1.795, 14.81], [7.471, 2.152, 14.903], [2.218, 0.648, 20.538], [7.619, 1.962, 23.15], [5.877, 9.796, 24.251], [6.308, 3.779, 19.048], [9.145, 1.79, 19.029], [5.871, 0.554, 22.668], [7.615, 5.839, 24.628], [7.624, 7.213, 23.155], [4.12, 0.587, 24.624], [2.365, 3.074, 22.87], [9.372, 0.553, 22.664], [2.36, 5.802, 22.672], [7.153, 0.522, 16.143], [8.464, 2.836, 16.551], [4.066, 4.134, 17.447], [0.609, 9.838, 20.589], [0.618, 5.835, 24.633], [2.375, 9.796, 24.256], [7.602, 6.942, 20.996], [9.366, 3.081, 22.862], [0.719, 8.277, 19.051], [2.835, 9.478, 19.492], [0.053, 7.726, 16.851], [5.644, 9.14, 12.778], [7.26, 5.052, 11.771], [6.324, 5.226, 17.077], [4.704, 8.906, 17.379], [0.998, 8.323, 14.97], [9.24, 9.609, 18.785], [1.29, 6.06, 14.619], [7.893, 3.136, 19.702], [9.594, 4.189, 16.204], [3.308, 0.965, 16.397], [9.322, 6.935, 19.065], [5.038, 9.159, 14.993], [2.363, 3.262, 13.319], [0.657, 10.238, 15.79], [9.176, 4.215, 19.06], [9.834, 3.812, 14.498], [0.666, 6.067, 13.008], [0.644, 4.373, 17.163], [1.648, 1.16, 15.975], [2.545, 5.458, 16.315], [9.285, 0.569, 16.942], [5.837, 6.562, 18.996], [0.694, 6.94, 20.989], [9.028, 7.028, 17.242], [6.219, 4.008, 15.232], [1.349, 2.202, 14.445], [7.542, 7.911, 17.429]]}, "structure_after_r2SCAN": {"cell_angstrom": [10.5, 10.5, 30.0], "elements": "Si O Si O O O O O O Si O O Si O O O Si O O O Si O O O Si O O O O O Si O Si Si Si Si Si Si O O O O O Si Si O O O Si O O Si O Si Si O O Si O Si O O O O Si O O O O O Si O O O O Hf O O O O Hf O O Hf O Hf Hf O O O O O Hf O Hf O Hf O Hf Hf Hf O Hf O Hf O Hf O Hf O O Hf O O Hf O Hf O O O O O O Hf Hf Hf Hf O O O O Hf O O O O O O O O O Hf O O Ho O O Ho O Ho O Ho O O Al Al O O O Al O O O Al O Al Ho Ho O O Al O O O", "tags": "110101100111101110000000111110101111000111001001001010011001101110010001122221121222121211112112111212122211222112112211121112211222222211112212111111111111111111111111111111", "positions_angstrom": [[10.345, 2.614, 13.733], [7.364, 10.633, 12.583], [9.562, 9.841, 6.599], [0.787, 8.04, 12.455], [8.583, 8.67, 5.991], [10.41, 2.573, 12.111], [2.835, 2.358, 11.953], [3.155, 3.699, 8.155], [9.185, 4.072, 5.895], [4.413, 7.053, 10.711], [2.939, 0.451, 10.025], [1.525, 10.484, 12.193], [7.256, 7.828, 9.81], [2.905, 9.26, 7.887], [3.853, 8.474, 10.118], [6.253, 3.1, 10.362], [2.734, 9.43, 9.477], [1.441, 1.63, 7.59], [7.373, 2.01, 6.074], [2.531, 6.176, 7.604], [7.741, 3.559, 6.526], [5.068, 5.57, 7.884], [2.299, 7.861, 5.664], [6.284, 1.317, 8.346], [2.887, 0.791, 11.64], [1.224, 3.073, 9.881], [9.62, 9.892, 11.285], [1.385, 4.685, 12.149], [2.982, 8.146, 15.58], [8.574, 0.166, 7.616], [4.577, 8.346, 15.663], [7.752, 3.458, 8.181], [5.03, 3.695, 14.199], [7.162, 2.33, 9.285], [6.588, 3.741, 11.815], [8.121, 10.527, 11.187], [7.122, 0.737, 7.089], [2.515, 6.272, 5.987], [0.587, 4.054, 7.61], [4.137, 0.143, 12.359], [7.551, 2.917, 12.782], [3.605, 5.786, 9.998], [2.121, 0.061, 5.686], [1.067, 1.28, 6.021], [8.74, 5.755, 11.286], [4.037, 5.784, 5.51], [10.129, 0.573, 5.687], [1.256, 8.968, 10.002], [3.575, 5.255, 8.439], [0.416, 9.106, 7.111], [7.158, 9.296, 10.528], [7.108, 8.424, 6.69], [8.565, 7.033, 10.306], [5.492, 5.781, 6.324], [1.964, 9.177, 6.561], [5.934, 7.012, 10.144], [5.069, 6.835, 15.766], [1.657, 3.068, 8.326], [7.347, 8.009, 8.25], [0.423, 3.73, 11.1], [9.444, 6.19, 12.638], [6.373, 9.893, 6.531], [5.166, 3.926, 12.594], [4.518, 7.302, 12.28], [0.621, 9.33, 11.449], [0.985, 2.749, 5.312], [1.237, 5.369, 5.439], [8.142, 1.34, 10.179], [6.233, 7.219, 6.058], [6.572, 4.59, 5.998], [0.334, 4.105, 6.009], [9.729, 4.659, 10.554], [0.667, 2.218, 20.583], [2.521, 8.748, 22.475], [0.758, 3.815, 24.29], [4.27, 7.634, 22.762], [6.015, 6.228, 22.276], [4.236, 7.383, 20.652], [7.865, 10.211, 20.434], [7.774, 1.008, 24.227], [9.553, 0.761, 20.132], [4.266, 3.819, 24.289], [0.764, 1.006, 24.233], [4.264, 2.384, 22.764], [4.328, 1.854, 20.605], [0.77, 7.632, 22.769], [5.256, 0.633, 16.174], [7.762, 3.818, 24.286], [7.605, 2.23, 20.555], [8.654, 5.935, 16.178], [4.225, 4.79, 20.044], [9.376, 1.519, 14.384], [9.512, 4.967, 23.863], [7.879, 4.831, 20.644], [6.124, 5.765, 20.229], [2.508, 0.971, 22.278], [9.612, 5.971, 20.174], [5.818, 9.511, 19.463], [0.533, 3.408, 18.475], [2.512, 4.966, 23.864], [7.716, 8.663, 19.025], [6.014, 3.499, 22.468], [2.56, 6.045, 20.204], [4.262, 6.258, 24.23], [0.76, 2.381, 22.761], [4.276, 9.067, 24.29], [4.294, 8.383, 18.834], [0.985, 4.888, 19.941], [6.015, 4.968, 23.858], [7.769, 9.067, 24.288], [6.02, 8.751, 22.467], [6.11, 0.858, 20.14], [2.529, 2.634, 18.843], [9.513, 6.227, 22.283], [4.435, 3.3, 18.568], [0.719, 2.07, 17.005], [9.523, 10.22, 23.859], [9.523, 8.749, 22.475], [5.536, 1.532, 18.201], [3.484, 4.197, 14.413], [2.679, 7.062, 18.418], [0.774, 9.064, 24.296], [5.385, 2.136, 14.638], [7.541, 2.494, 14.731], [2.376, 1.043, 20.149], [7.765, 2.383, 22.757], [6.023, 10.216, 23.859], [6.45, 4.173, 18.693], [9.248, 2.165, 18.689], [6.017, 0.975, 22.276], [7.761, 6.26, 24.236], [7.77, 7.634, 22.763], [4.266, 1.008, 24.232], [2.511, 3.495, 22.478], [9.518, 0.974, 22.272], [2.506, 6.223, 22.28], [7.254, 0.889, 15.965], [8.565, 3.235, 16.323], [4.214, 4.517, 17.114], [0.771, 10.245, 20.214], [0.764, 6.256, 24.24], [2.521, 10.217, 23.864], [7.749, 7.346, 20.623], [9.512, 3.502, 22.47], [0.862, 8.664, 18.685], [2.985, 9.859, 19.136], [0.246, 8.046, 16.54], [5.616, 9.289, 12.523], [7.272, 5.171, 11.545], [6.488, 5.581, 16.753], [4.826, 9.221, 17.046], [1.163, 8.645, 14.671], [9.421, 9.971, 18.453], [1.332, 6.341, 14.447], [8.032, 3.523, 19.331], [9.72, 4.557, 15.943], [3.414, 1.276, 16.199], [9.451, 7.318, 18.692], [5.236, 9.469, 14.698], [2.444, 3.512, 13.137], [0.785, 10.515, 15.583], [9.321, 4.598, 18.71], [9.944, 4.074, 14.268], [0.636, 6.248, 12.888], [0.789, 4.718, 16.872], [1.768, 1.436, 15.758], [2.665, 5.835, 16.064], [9.405, 0.877, 16.646], [6.008, 6.958, 18.625], [0.844, 7.362, 20.593], [9.18, 7.42, 16.873], [6.305, 4.349, 14.969], [1.431, 2.45, 14.252], [7.732, 8.37, 17.046]]}, "notes_on_the_results": {"known_limit": "Where our DFT code holds a lanthanide's 4f shell in the core, it uses pslibrary's PAW files with an added f projector. That projector was set by agreement with VASP, so a repeat in VASP isn't wholly independent. "}, "run_times": ["melt and quench of 2 cells with the learned potential PET-MAD, 64 runs (174 atoms): 2,247 to 5,195 s each on 4 vCPUs (AMD EPYC, Intel Xeon).", "r²SCAN relaxation in our DFT code, 128 runs (174 atoms): 154 to 872 s each on 16 vCPUs (AMD EPYC, Intel Xeon).", "HSE06 single point in our DFT code, 4 runs (174 atoms): 819 to 1,365 s each on 16 vCPUs (AMD EPYC, Intel Xeon)."]}